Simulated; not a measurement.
{"formula": "BaGeTeO6", "space_group": "P312", "property": "doping limits", "method": {"name": "r²SCAN supercells of the charged native defects, at one k-point, corrected for their size, and set against HSE06's band edges", "program": "VASP 6.6.1, with our DFT code for the band edges and the permittivity, and pydefect 0.10.1 for the correction", "known_error": "Where two crystals' limits differed by 0.75 eV or more, the one with the lower value had reached the higher measured carrier density in 26 of 26 p-type pairs, mostly against three oxides, and 36 of 47 n-type ones, and in wide gaps the limits can be too hopeful by 0.7 eV or more."}, "notes": ["The limits are from vacancies of Ba, Ge, Te and O; the vacancy of a whole TeO₆ ion; interstitial Ba, Ge, Te and O; the antisites O on Ba, O on Te, O on Ge, Ba on O, Te on O, Te on Ba, Te on Ge, Ge on O, Ge on Ba and Ge on Te. Net charges are in brackets, with any spin. With its electrons paired, each is taken at its usual charges, or, if it has none, at growing charges of both signs, up to one that is too great for it, and beyond 4 only as far as its ions' full charges lead. Unpaired electrons are tried where one of those states has a level for them. A listed state needn't be the defect's stable one anywhere in the gap, and at a high charge may include carriers that the host traps beside it. No molecular ion was calculated as an interstitial. The supercell has 72 atoms, and its images lie 10.2 Å apart. There, at one mean-value k-point, away from Γ, VASP relaxed 138 defect structures with PBEsol, and then, with r²SCAN, each defect's best at each charge that it held. A relaxation stops, often at its first step in the second functional, once it is predicted to gain under 4 meV more in the first or 8 meV in the second, and that gain is counted. One that runs out of steps may have up to 50 meV left. The size correction (after Kumagai and Oba) uses a static permittivity of 7.8 to 10.6 by axis.", "A limit is the Fermi level at which the first of these native defects costs nothing, and says nothing of whether a dopant dissolves or is shallow.", "The remaining notes are on the crystal's structure and ground state.", "The gap in r²SCAN is typically 20 to 30% too narrow, by our tests."], "caution": "Some of these results are doubtful; see the notes after them.", "values": {"host_band_gap_eV": 5.03, "p_type_limit_above_valence_band_eV": 1.86, "n_type_limit_below_conduction_band_eV": 0.51, "growth_for_these_limits": "the best for each doping", "are_only_lower_bounds": true}, "structure": {"cell": {"a": 5.11, "c": 5.848}, "sites": [["Ba", "1a", 0, 0, 0], ["Ge", "1d", "1/3", "2/3", 0.5], ["Te", "1f", "2/3", "1/3", 0.5], ["O", "6l", 0.0039, 0.3885, 0.6856]], "relaxed_in": "r²SCAN", "starting_structure": "a calculated one, made by putting other elements into a structure from the Materials Project or the Crystallography Open Database and relaxing it with the learned potential PET-OMat"}, "ground_state": {"method": "r²SCAN", "program": "our DFT code", "energy_above_hull_meV_per_atom": 0, "magnetic_order": "none"}, "notes_on_the_results": {"notes": ["Aligned by the mean electrostatic potential, HSE06's valence-band top lies 0.80 eV below r²SCAN's, and its conduction-band bottom 0.33 eV above r²SCAN's, whose gap is 3.89 eV with the supercell's settings. These values leave out spin–orbit coupling, which hardly changes the ground state's gap. The chemical potentials are bounded by the crystal's competing phases, calculated in our DFT code with r²SCAN at 0 K, and by O₂ at 1000 K and 1 bar, with free energies from CODATA and the NIST-JANAF tables. Any lower form of its own formula is ignored.", "p-type limit: 1.86 eV, counted from the valence-band top into the gap. With the Fermi level there, Te on Ge (2+) costs nothing. This is in the growth that favours p-type doping most, with chemical potentials, counted from the elements at 0 K, of −5.79 eV for Ba, −3.42 eV for Ge, −1.83 eV for Te and −1.10 eV for O, in equilibrium with O₂ gas at 1000 K and 1 bar, solid BaGe₄O₉ from the Materials Project and solid BaGeO₃ from OQMD. The limit depends on how stable solid BaGeO₃ really is, for which only a predicted structure was used.", "In that growth, with the Fermi level at the valence-band top, the formation energies, in the order in which the donors would pin it, are −3.72 eV for Te on Ge (2+), −2.76 eV for the O vacancy (2+), −6.63 eV for Te on O (6+), −4.31 eV for interstitial Ge (4+), −1.97 eV for interstitial Ba (2+), −4.68 eV for Te on O (5+, spin 1/2), −3.63 eV for Ge on O (4+), −5.43 eV for Ge on O (6+), −3.35 eV for interstitial Te (4+), −3.94 eV for Ge on O (5+, spin 1/2), −4.68 eV for interstitial Te (6+), −3.53 eV for interstitial Te (5+, spin 1/2), −1.36 eV for Te on Ba (2+), −2.65 eV for Te on O (4+), −1.79 eV for interstitial Te (3+, spin 1/2), −0.54 eV for Te on Ge (+, spin 1/2), −1.51 eV for Ge on O (3+, spin 1/2), −0.50 eV for the O vacancy (+, spin 1/2), −1.34 eV for interstitial Ge (3+, spin 1/2), −2.24 eV for the TeO₆ vacancy (6+), −1.08 eV for Te on Ba (3+, spin 1/2), −0.91 eV for Te on O (3+, spin 1/2), −1.12 eV for the TeO₆ vacancy (5+, spin 1/2), −0.24 eV for interstitial Ge (2+), 0.08 eV for Ge on Ba (2+), 0.20 eV for Ge on Ba (3+, spin 1/2), 1.21 eV for Ba on O (3+, spin 1/2), 1.42 eV for Ge on O (2+), 1.82 eV for Te on O (2+), 3.96 eV for O on Ba (4+, spin 1), 2.87 eV for Ba on O (2+), 1.61 eV for Te on Ba (+, spin 1/2), 5.36 eV for O on Ba (3+, spin 3/2), 7.53 eV for O on Te (3+, spin 3/2), 5.85 eV for O on Ba (2+), 2.98 eV for Ge on Ba (+, spin 1/2), 3.17 eV for interstitial Ge (+, spin 1/2), 7.76 eV for O on Ge (2+), 7.79 eV for O on Te (2+), 4.00 eV for Te on O (+, spin 1/2), 5.27 eV for Ge on O (+, spin 1/2), 6.49 eV for O on Ba (+, spin 1/2), 6.74 eV for Ba on O (+, spin 1/2), 8.03 eV for O on Ge (+, spin 1/2) and 8.74 eV for O on Te (+, spin 1/2). Where a defect costs more at a greater charge, by these energies it never takes that charge with the Fermi level in the gap. For a lower form of O on Te (2+) and a lower form of O on Te (3+, spin 3/2) there is only a rough estimate from PBEsol, by which each would pin the Fermi level later. Te on Ge (2+) has 6 O at 1.94 Å, where Ge had 6 O at 1.91 Å.", "n-type limit: 0.51 eV, counted from the conduction-band bottom into the gap. With the Fermi level there, Ge on Te (2−) costs nothing. This is in the growth that favours n-type doping most, with chemical potentials, counted from the elements at 0 K, of −6.08 eV for Ba, −3.36 eV for Ge, −0.84 eV for Te and −1.23 eV for O, in equilibrium with solid BaTe₃O₇ from the Materials Project, solid BaTe₂O₆ from the Materials Project and solid Ba₃Te₄O₁₁ from the Materials Project.", "In that growth, with the Fermi level at the conduction-band bottom, the formation energies, in the order in which the acceptors would pin it, are −1.02 eV for Ge on Te (2−), −1.01 eV for the Ba vacancy (2−), −1.55 eV for Ge on Te (4−), 0.05 eV for the Ge vacancy (4−), 1.36 eV for the Ge vacancy (3−, spin 1/2), 2.22 eV for O on Ba (4−), 2.63 eV for O on Ge (4−), 1.63 eV for interstitial O (2−), 2.46 eV for O on Ba (3−, spin 1/2), 2.69 eV for O on Ge (3−, spin 1/2), 5.69 eV for the Te vacancy (6−), 5.39 eV for the Te vacancy (5−, spin 1/2), 2.37 eV for O on Ba (2−), 5.97 eV for O on Te (4−), 1.57 eV for Ge on Te (−, spin 1/2), 1.58 eV for interstitial O (−, spin 1/2), 4.16 eV for O on Ge (2−), 4.35 eV for Te on O (2−), 6.57 eV for O on Te (3−, spin 1/2), 5.29 eV for Ge on O (2−), 3.57 eV for the Ba vacancy (−, spin 1/2), 4.00 eV for O on Ba (−, spin 1/2), 8.87 eV for O on Te (2−), 4.86 eV for Te on O (−, spin 1/2), 6.03 eV for O on Ge (−, spin 1/2), 6.48 eV for Ge on O (−, spin 1/2) and 9.79 eV for O on Te (−, spin 1/2). Where a defect costs more at a greater charge, by these energies it never takes that charge with the Fermi level in the gap. For a lower form of O on Te (4−) there is only a rough estimate from PBEsol, by which it would pin the Fermi level later. Ge on Te (2−) has 6 O at 1.91 Å, where Te had 6 O at 1.93 Å.", "HSE06 often falls short in a gap this wide. DD-RSH-CAM, a hybrid whose exact exchange follows the crystal's screening in r²SCAN, puts the band edges 7.1 eV apart, by our DFT code and without spin–orbit coupling. In oxides that is often 0.5 eV or more too wide. With its edges in place of HSE06's, the same defects would give a p-type limit of 3.24 eV and an n-type limit of 1.16 eV. In our tests on four oxides and nitrides, published n-type limits lay within about 0.2 eV of DD-RSH-CAM's, and three p-type ones between the two hybrids'.", "O on Ba (5+), O on Te (4+), O on Ge (4+), O on Ge (3+), Te on O (8+), Te on O (7+) and Te on Ba (4+) are left out, since each doesn't hold that charge here, and takes electrons from the valence band or from distant atoms. Ba on O (2−), Te on O (4−), Ge on O (4−), Ge on O (3−) and Ge on Te (3−) are left out, since each doesn't hold that charge here, and gives electrons to the conduction band or to distant atoms. Ba on O (4+), O on Te (6−), O on Te (8−) and O on Ge (6−) are left out, since each gave no energy, so a limit may in truth lie deeper in the gap. Whether a defect holds a charge was tested only in PBEsol or r²SCAN, so a state that is left out might be held with the Fermi level between r²SCAN's band edge and HSE06's. One of the runs for each of O on Ba (4−) and O on Ge (4−) gave no usable energy, so a cheaper form may have been missed. A hole or an electron in a wide orbital that is made of a band's own states is taken to move with that band's edge from r²SCAN to HSE06. The formation energies above include that change, which is 0.80 eV for O on Ba (3+, spin 3/2), 0.80 eV for Te on Ba (3+, spin 1/2), 0.80 eV for Ge on Ba (3+, spin 1/2) and 0.80 eV for the Ba vacancy (−, spin 1/2).", "Another form of this crystal is 3 meV per atom lower, so this one may be unstable to a distortion that this supercell can't hold."]}, "run_times": {"this_property": ["Our DFT code, r²SCAN single point (9 atoms, 81 k-points): 8 s on 4 vCPUs (Intel Xeon).", "Our DFT code, HSE06 single point with band energies (9 atoms, 4×4×4 k-mesh, bands at 1 k-point): 23 s on 16 vCPUs (AMD EPYC).", "Our DFT code, r²SCAN single point with band energies (9 atoms, 180 k-points, bands at 4 k-points): 15 s on 4 vCPUs (AMD EPYC).", "Our DFT code, r²SCAN DFPT Γ-point phonons, permittivity and Born charges with their ground state (9 atoms, 81 k-points, further k-points of its own for the field's response): 20 s on 16 vCPUs (AMD EPYC).", "pydefect, finite-size charge corrections, 207 runs: 1 to 3 s each on 4 vCPUs, summing to 7.7 min.", "Our DFT code, r²SCAN DFPT permittivity and Born charges with their ground state (9 atoms, 81 k-points, further k-points of its own for the field's response): 18 s on 4 vCPUs (AMD EPYC).", "Our DFT code, RPA@r²SCAN dielectric matrix at one q-point with its ground state (9 atoms, 3 k-points, 1,187 empty bands, 150 eV screening cutoff): 12 s on 16 vCPUs (Intel Xeon).", "Our DFT code, DD-RSH-CAM single point (9 atoms, 4×4×4 k-mesh): 28 s on 16 vCPUs (Intel Xeon).", "Our DFT code, DD-RSH-CAM's screened stand-in single point with band energies (9 atoms, 4×4×4 k-mesh, bands at 1 k-point): 33 s on 16 vCPUs (Intel Xeon).", "Its runs, timed or not, include those on the perfect crystal, and any on an element, but not those behind its hull of competing phases."]}}